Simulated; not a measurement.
{"formula": "Na5VO4F2", "space_group": "Amm2", "property": "electric field gradients and quadrupole couplings", "method": {"name": "r²SCAN", "program": "dft", "known_error": "In our tests on 74 crystals, 83 quadrupole couplings of various elements lay typically 10% from the measured ones, and within 25% four times in five, though small ones can be far off."}, "notes": ["The gradients are for atoms at rest. Vzz is the tensor's principal value of largest size. A coupling is the size of eQVzz/h, for the isotope's tabulated quadrupole moment Q (Stone, IAEA, INDC(NDS)-0833, 2021). A site's number counts its element's sites in the structure's order.", "The remaining notes are on the crystal's structure and ground state.", "In a chromate or an alkali metal's vanadate, the gap in r²SCAN can be too wide, as four were by 15 to 23% in our tests."], "caution": "Some of these results are doubtful; see the notes after them.", "values": {"sites": {"Na1": {"Vzz_1e21_V_per_m2": -0.57, "asymmetry": 0.61, "Vzz_axis": "along a", "isotope": "23Na", "quadrupole_coupling_size_MHz": 1.44, "highest_NQR_line_MHz": 0.761}, "Na2": {"Vzz_1e21_V_per_m2": -0.94, "asymmetry": 0.93, "Vzz_axis": "towards a neighbouring F", "isotope": "23Na", "quadrupole_coupling_size_MHz": 2.37, "highest_NQR_line_MHz": 1.34}, "V": {"Vzz_1e21_V_per_m2": -1.37, "asymmetry": 0.29, "isotope": "51V", "quadrupole_coupling_size_MHz": 1.72, "highest_NQR_line_MHz": 0.366}, "O1": {"Vzz_1e21_V_per_m2": 1.83, "asymmetry": 0.61, "isotope": "17O", "quadrupole_coupling_size_MHz": 1.13, "highest_NQR_line_MHz": 0.319}, "O2": {"Vzz_1e21_V_per_m2": 1.64, "asymmetry": 0.62, "isotope": "17O", "quadrupole_coupling_size_MHz": 1.02, "highest_NQR_line_MHz": 0.286}, "F": {"Vzz_1e21_V_per_m2": -1.44, "asymmetry": 0.23}}}, "structure": {"cell": {"a": 6.581, "b": 9.072, "c": 5.454}, "sites": [["Na", "2a", 0, 0, 0], ["Na", "8f", 0.2538, 0.1882, 0.498], ["V", "2b", 0.5, 0, 0.0177], ["O", "4c", 0.2904, 0, 0.2047], ["O", "4e", 0.5, 0.1528, 0.8313], ["F", "4d", 0, 0.1963, 0.7677]], "relaxed_in": "r²SCAN", "starting_structure": "a calculated one from the Alexandria database"}, "ground_state": {"method": "r²SCAN", "program": "dft", "energy_above_hull_meV_per_atom": 25, "magnetic_order": "none"}, "notes_on_the_results": {"notes": ["Where the asymmetry is near 1, Vzz's sign and axis say little."]}, "run_times": {"this_property": ["r²SCAN single point with electric field gradients (12 atoms, 240 k-points): 24 s on 4 vCPUs (Intel Xeon)."]}}